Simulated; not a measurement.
{"formula": "Pd12AgBi3", "space_group": "P4/mmm", "property": "orbital make-up of the electronic states", "method": {"name": "r²SCAN, with Löwdin's projections of the states", "program": "our DFT code", "known_error": "In our tests on 61 crystals, our DFT code and VASP agreed within 0.05 eV on a centre and 1 point on a share nine times in ten, but another choice of orbitals often changes a share by 10 to 60% of itself, and typically moves a centre by 0.1 eV, or by 0.3 for an early metal's d and 0.7 for a metal's p."}, "notes": ["Our DFT code projects the states on free atoms' orbitals, made orthogonal by Löwdin's method, and our own script averages over energy, so counts and shares are approximate.", "A shell's centre is the mean energy of the middle 80% of its filled states, over all its element's atoms, and its marks are the means around their 10% and 90% points. Its count includes its share of the bonds, so a formally empty shell has one too.", "Energies are from the Fermi level, and states are counted down to −12 eV, or −17 for Bi 6s and Bi 6p. A shell may have gaps between its marks, so its centre is a mean and needn't be a level. Weight in a distant band can pull a mark far out, and the centre too.", "Densities of states are of both spins, and are converged to about 5%, except beside narrow peaks and in dips. Those at the Fermi level are averaged over about 0.1 eV, so beside a steep edge they take in its tail.", "The rest of the states lies in shells that aren't named, such as most elements' outer s, or in no orbital, as between the atoms. Most metals' empty p shells aren't projected on, so their neighbours' counts and shares take in part of that weight.", "These states are calculated without spin–orbit coupling, which would split Bi 6p."], "values": {"filled_shells": {"Pd 4d": {"electrons_per_atom": 9.4, "centre_eV": -2.59, "lower_mark_eV": -4.5, "upper_mark_eV": -0.9}, "Ag 4d": {"electrons_per_atom": 9.8, "centre_eV": -4.15, "lower_mark_eV": -5.1, "upper_mark_eV": -1.9}, "Bi 6s": {"electrons_per_atom": 1.7, "centre_eV": -11.33, "lower_mark_eV": -12.6, "upper_mark_eV": -2.6}, "Bi 6p": {"electrons_per_atom": 2.9, "centre_eV": -4.62, "lower_mark_eV": -6.1, "upper_mark_eV": -1.5}}, "states_at_the_fermi_level_per_eV_per_atom": 0.31, "mean_states_per_eV_per_atom_in_ranges_from_the_fermi_level": {"−1.5 to 0 eV": 1.19, "−0.3 to 0 eV": 0.57, "0 to 0.3 eV": 0.24, "0 to 1.5 eV": 0.4}, "shares_at_the_fermi_level_percent": {"Pd 4d": 65, "Bi 6p": 17, "Bi 6s": 2, "Ag 4d": 2, "the rest": 14}, "states_at_the_fermi_level_per_eV_per_atom_of_its_element": {"Pd 4d": 0.27, "Ag 4d": 0.079, "Bi 6s": 0.032, "Bi 6p": 0.28}}, "structure": {"cell": {"a": 4.068, "c": 16.233}, "sites": [["Pd", "1a", 0, 0, 0], ["Pd", "1b", 0, 0, 0.5], ["Pd", "2g", 0, 0, 0.2524], ["Pd", "4i", 0, 0.5, 0.1196], ["Pd", "4i", 0, 0.5, 0.3741], ["Ag", "1c", 0.5, 0.5, 0], ["Bi", "1d", 0.5, 0.5, 0.5], ["Bi", "2h", 0.5, 0.5, 0.2367]], "relaxed_in": "r²SCAN", "starting_structure": "a calculated one from the Alexandria database"}, "ground_state": {"method": "r²SCAN", "program": "our DFT code", "energy_above_hull_meV_per_atom": 2, "magnetic_order": "none"}, "notes_on_the_results": {"notes": ["Within 1.5 eV of the Fermi level the density of states, per eV and atom and averaged over about 0.1 eV, is highest (2.23) at the lower end of that range. Within 1.5 eV of the Fermi level it is lowest (0.22) at +0.15 eV."]}, "run_times": {"this_property": ["Our DFT code, r²SCAN single point with density of states (16 atoms, 243 k-points, 1,024-point k-mesh for the density of states): 28 s on 16 vCPUs (AMD EPYC)."]}}